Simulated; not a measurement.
{"material": "P in Au", "family": "solutes and stacking faults in silver and gold", "design": {"metal": "Au", "solute": "P"}, "subject": "A solute's effect on the intrinsic stacking fault of an fcc metal", "method": "The DFT code: r²SCAN with PAW at 420 eV and Gaussian smearing of 0.2 eV, extrapolated to none. Periodic stacks of six close-packed layers of four atoms, with and without an intrinsic fault, have their atoms relaxed in a fixed cell, on a mesh of 15×15×5 k-points, or 17×17×6 in Cu. A solute's volume comes from the stress in a cube of 108 atoms, which the learned potential PET-OMat relaxes first. It has 6×6×6 k-points, or 3×3×3 where a solute off centre leaves too little symmetry, which moved three solutes' volumes by 0.3 to 0.8 Å³. Solutes from Ti to Co, Nb to Ru and Ta to Os are given a starting spin. If PET-OMat finds that a rattle lowers any stack with the solute, all four start from its rattled minima. Those stacks, and the ones with spin in Ag or Au, have 11×11×4 k-points, or 13×13×5 in Cu.", "check_against_measurements": {"summary": "Six pure metals' faults were compared with the medians of electron microscopy's values (among them Cockayne 1971, Stobbs 1971, Jenkins 1972, Carter 1977, Mills 1989 and Balk 2001), and the ratio between two of them was about 30% off. Five solutes' slopes were 1.6 mJ/m² off for each at.%, against 2.7 for predicting no change: Sn in Ag (Ruff 1967), and in Cu, where ours were all steeper, Al (Carter 1977 and others), Mn (Phil. Mag. A 56, 161, 1987), Zn (Howie 1961) and Ge (J. Phys. Soc. Japan 18 Suppl. II, 118, 1963), the last two being single alloys of 8 to 10 at.% that we set against other studies' pure Cu. A sixth, Mg in Al (Kritzinger 1967), whose measured change is within its own error, was missed by 36. Those slopes took the pure metal as the zero. After tests in thicker stacks the third layer replaced it, and the same five are then 0.95 mJ/m² off, which is no fresh test. Differences between solutes were tested only within Cu, while nothing checks a solute in Au or the added volume.", "properties": {"slope of the stacking-fault energy": {"bar": "missed, with an error of 1.6 mJ/m² on five solutes in Cu and Ag, which is just at the bar and beats the 2.7 of predicting no change, though counting an imprecise measurement in Al would make both about 15, and the slope's zero has since been changed", "least_change_taken_as_resolved": "2.4 mJ/m² per at.%"}}}, "limits": "All is at 0 K. The solute takes the place of a metal atom and lies at random, so it doesn't gather at the fault, and whether it would dissolve or precipitate isn't tested. Each solute has six images of itself two bond lengths away in its layer, with their spins parallel. The third layer is the slope's zero, which leaves out whatever the solute does from afar, as by swelling the lattice. For six solutes in Cu, five of them picked since their third layer lay far from the pure metal's value, stacks of twelve layers gave slopes within 1.0 mJ/m² of these with their own farthest layer as the zero, and within 2.6 with the pure metal as the zero. All four slopes that were checked in Cu were 0.4 to 1.2 mJ/m² too negative, so the sign of a slope smaller than that is unsure. A solute with spin starts from one state in each cell, and no lower one is sought. In the DFT code, another start lowered the unrelaxed stack with the solute beside the fault by 0.04 to 0.06 eV for Ti in Ag, by 0.02 for V in Au, and by under 0.01 for six other pairs. There 0.01 eV is 0.4 mJ/m² in the slope, so the sign of Ti's in Ag is unsure.", "values": [{"property": "volume that one dissolved atom adds", "value": 2.147, "unit": "Å³"}, {"property": "stacking-fault energy of the pure metal", "value": 32.428, "unit": "mJ/m²"}, {"property": "slope of the stacking-fault energy", "value": -2.998, "unit": "mJ/m² per at.%"}], "report": "Au is fcc here, with a = 4.124 Å and a bulk modulus of 153 GPa.\nIn the grain, P (in place of one Au, 4 neighbours at 2.52–2.62 Å and the next at 2.85) changes the volume by +2.15 Å³, or +12% of one Au atom's. The learned potential PET-OMat relaxed that cell, and r²SCAN relaxed it further.\nAt 0 K, the intrinsic stacking fault of pure Au costs 32.4 mJ/m². With P as a quarter of the first, second or third layer from the fault, it costs 3.7, 26.0 or 33.6. In so thin a stack the solute's images can shift all three alike, so the third is taken as the zero. A random solution has the first two's differences from it on both sides of the fault, so each at.% changes the fault's energy by -3.00 mJ/m².\nIn the learned potential PET-OMat a rattle lowers at least one of the stacks with P, so DFT relaxed all four from that potential's rattled minima. P ends 0.58 Å from the centre of its neighbours with no fault, and 0.58, 0.58 and 0.59 Å with one.", "cells": [{"cell": "clean grain", "k_mesh": [3, 3, 3], "energy_eV": -1421658.6467192245, "stress_GPa": [[0.0945, -0.0, -0.0], [-0.0, 0.0945, 0.0], [-0.0, 0.0, 0.0945]], "total_site_moment_bohr_magnetons": 0.0, "start_made_by": "the ideal lattice", "start_angstrom": {"symbols": ["Au", "Au", "Au", "Au", "Au", "Au", "Au", "Au", "Au", "Au", "Au", "Au", "Au", "Au", "Au", "Au", "Au", "Au", "Au", "Au", "Au", "Au", "Au", "Au", "Au", "Au", "Au", "Au", "Au", "Au", "Au", "Au", "Au", "Au", "Au", "Au", "Au", "Au", "Au", "Au", "Au", "Au", "Au", "Au", "Au", "Au", "Au", "Au", "Au", "Au", "Au", "Au", "Au", "Au", "Au", "Au", "Au", "Au", "Au", "Au", "Au", "Au", "Au", "Au", "Au", "Au", "Au", "Au", "Au", "Au", "Au", "Au", "Au", "Au", "Au", "Au", "Au", "Au", "Au", "Au", "Au", "Au", "Au", "Au", "Au", "Au", "Au", "Au", "Au", "Au", "Au", "Au", "Au", "Au", "Au", "Au", "Au", "Au", "Au", "Au", "Au", "Au", "Au", "Au", "Au", "Au", "Au", "Au"], "cell": [[12.3729, 0.0, 0.0], [0.0, 12.3729, 0.0], [0.0, 0.0, 12.3729]], "positions": [[0.0, 0.0, 0.0], [0.0, 2.06215, 2.06215], [2.06215, 0.0, 2.06215], [2.06215, 2.06215, 0.0], [0.0, 0.0, 4.1243], [0.0, 2.06215, 6.18645], [2.06215, 0.0, 6.18645], [2.06215, 2.06215, 4.1243], [0.0, 0.0, 8.2486], [0.0, 2.06215, 10.31075], [2.06215, 0.0, 10.31075], [2.06215, 2.06215, 8.2486], [0.0, 4.1243, 0.0], [0.0, 6.18645, 2.06215], [2.06215, 4.1243, 2.06215], [2.06215, 6.18645, 0.0], [0.0, 4.1243, 4.1243], [0.0, 6.18645, 6.18645], [2.06215, 4.1243, 6.18645], [2.06215, 6.18645, 4.1243], [0.0, 4.1243, 8.2486], [0.0, 6.18645, 10.31075], [2.06215, 4.1243, 10.31075], [2.06215, 6.18645, 8.2486], [0.0, 8.2486, 0.0], [0.0, 10.31075, 2.06215], [2.06215, 8.2486, 2.06215], [2.06215, 10.31075, 0.0], [0.0, 8.2486, 4.1243], [0.0, 10.31075, 6.18645], [2.06215, 8.2486, 6.18645], [2.06215, 10.31075, 4.1243], [0.0, 8.2486, 8.2486], [0.0, 10.31075, 10.31075], [2.06215, 8.2486, 10.31075], [2.06215, 10.31075, 8.2486], [4.1243, 0.0, 0.0], [4.1243, 2.06215, 2.06215], [6.18645, 0.0, 2.06215], [6.18645, 2.06215, 0.0], [4.1243, 0.0, 4.1243], [4.1243, 2.06215, 6.18645], [6.18645, 0.0, 6.18645], [6.18645, 2.06215, 4.1243], [4.1243, 0.0, 8.2486], [4.1243, 2.06215, 10.31075], [6.18645, 0.0, 10.31075], [6.18645, 2.06215, 8.2486], [4.1243, 4.1243, 0.0], [4.1243, 6.18645, 2.06215], [6.18645, 4.1243, 2.06215], [6.18645, 6.18645, 0.0], [4.1243, 4.1243, 4.1243], [4.1243, 6.18645, 6.18645], [6.18645, 4.1243, 6.18645], [6.18645, 6.18645, 4.1243], [4.1243, 4.1243, 8.2486], [4.1243, 6.18645, 10.31075], [6.18645, 4.1243, 10.31075], [6.18645, 6.18645, 8.2486], [4.1243, 8.2486, 0.0], [4.1243, 10.31075, 2.06215], [6.18645, 8.2486, 2.06215], [6.18645, 10.31075, 0.0], [4.1243, 8.2486, 4.1243], [4.1243, 10.31075, 6.18645], [6.18645, 8.2486, 6.18645], [6.18645, 10.31075, 4.1243], [4.1243, 8.2486, 8.2486], [4.1243, 10.31075, 10.31075], [6.18645, 8.2486, 10.31075], [6.18645, 10.31075, 8.2486], [8.2486, 0.0, 0.0], [8.2486, 2.06215, 2.06215], [10.31075, 0.0, 2.06215], [10.31075, 2.06215, 0.0], [8.2486, 0.0, 4.1243], [8.2486, 2.06215, 6.18645], [10.31075, 0.0, 6.18645], [10.31075, 2.06215, 4.1243], [8.2486, 0.0, 8.2486], [8.2486, 2.06215, 10.31075], [10.31075, 0.0, 10.31075], [10.31075, 2.06215, 8.2486], [8.2486, 4.1243, 0.0], [8.2486, 6.18645, 2.06215], [10.31075, 4.1243, 2.06215], [10.31075, 6.18645, 0.0], [8.2486, 4.1243, 4.1243], [8.2486, 6.18645, 6.18645], [10.31075, 4.1243, 6.18645], [10.31075, 6.18645, 4.1243], [8.2486, 4.1243, 8.2486], [8.2486, 6.18645, 10.31075], [10.31075, 4.1243, 10.31075], [10.31075, 6.18645, 8.2486], [8.2486, 8.2486, 0.0], [8.2486, 10.31075, 2.06215], [10.31075, 8.2486, 2.06215], [10.31075, 10.31075, 0.0], [8.2486, 8.2486, 4.1243], [8.2486, 10.31075, 6.18645], [10.31075, 8.2486, 6.18645], [10.31075, 10.31075, 4.1243], [8.2486, 8.2486, 8.2486], [8.2486, 10.31075, 10.31075], [10.31075, 8.2486, 10.31075], [10.31075, 10.31075, 8.2486]]}, "relaxed_by_dft_angstrom": {"symbols": ["Au", "Au", "Au", "Au", "Au", "Au", "Au", "Au", "Au", "Au", "Au", "Au", "Au", "Au", "Au", "Au", "Au", "Au", "Au", "Au", "Au", "Au", "Au", "Au", "Au", "Au", "Au", "Au", "Au", "Au", "Au", "Au", "Au", "Au", "Au", "Au", "Au", "Au", "Au", "Au", "Au", "Au", "Au", "Au", "Au", "Au", "Au", "Au", "Au", "Au", "Au", "Au", "Au", "Au", "Au", "Au", "Au", "Au", "Au", "Au", "Au", "Au", "Au", "Au", "Au", "Au", "Au", "Au", "Au", "Au", "Au", "Au", "Au", "Au", "Au", "Au", "Au", "Au", "Au", "Au", "Au", "Au", "Au", "Au", "Au", "Au", "Au", "Au", "Au", "Au", "Au", "Au", "Au", "Au", "Au", "Au", "Au", "Au", "Au", "Au", "Au", "Au", "Au", "Au", "Au", "Au", "Au", "Au"], "cell": [[12.3729, 0.0, 0.0], [0.0, 12.3729, 0.0], [0.0, 0.0, 12.3729]], "positions": [[0.0, 0.0, 0.0], [0.0, 2.06215, 2.06215], [2.06215, 0.0, 2.06215], [2.06215, 2.06215, 0.0], [0.0, 0.0, 4.1243], [0.0, 2.06215, 6.18645], [2.06215, 0.0, 6.18645], [2.06215, 2.06215, 4.1243], [0.0, 0.0, 8.2486], [0.0, 2.06215, 10.31075], [2.06215, 0.0, 10.31075], [2.06215, 2.06215, 8.2486], [0.0, 4.1243, 0.0], [0.0, 6.18645, 2.06215], [2.06215, 4.1243, 2.06215], [2.06215, 6.18645, 0.0], [0.0, 4.1243, 4.1243], [0.0, 6.18645, 6.18645], [2.06215, 4.1243, 6.18645], [2.06215, 6.18645, 4.1243], [0.0, 4.1243, 8.2486], [0.0, 6.18645, 10.31075], [2.06215, 4.1243, 10.31075], [2.06215, 6.18645, 8.2486], [0.0, 8.2486, 0.0], [0.0, 10.31075, 2.06215], [2.06215, 8.2486, 2.06215], [2.06215, 10.31075, 0.0], [0.0, 8.2486, 4.1243], [0.0, 10.31075, 6.18645], [2.06215, 8.2486, 6.18645], [2.06215, 10.31075, 4.1243], [0.0, 8.2486, 8.2486], [0.0, 10.31075, 10.31075], [2.06215, 8.2486, 10.31075], [2.06215, 10.31075, 8.2486], [4.1243, 0.0, 0.0], [4.1243, 2.06215, 2.06215], [6.18645, 0.0, 2.06215], [6.18645, 2.06215, 0.0], [4.1243, 0.0, 4.1243], [4.1243, 2.06215, 6.18645], [6.18645, 0.0, 6.18645], [6.18645, 2.06215, 4.1243], [4.1243, 0.0, 8.2486], [4.1243, 2.06215, 10.31075], [6.18645, 0.0, 10.31075], [6.18645, 2.06215, 8.2486], [4.1243, 4.1243, 0.0], [4.1243, 6.18645, 2.06215], [6.18645, 4.1243, 2.06215], [6.18645, 6.18645, 0.0], [4.1243, 4.1243, 4.1243], [4.1243, 6.18645, 6.18645], [6.18645, 4.1243, 6.18645], [6.18645, 6.18645, 4.1243], [4.1243, 4.1243, 8.2486], [4.1243, 6.18645, 10.31075], [6.18645, 4.1243, 10.31075], [6.18645, 6.18645, 8.2486], [4.1243, 8.2486, 0.0], [4.1243, 10.31075, 2.06215], [6.18645, 8.2486, 2.06215], [6.18645, 10.31075, 0.0], [4.1243, 8.2486, 4.1243], [4.1243, 10.31075, 6.18645], [6.18645, 8.2486, 6.18645], [6.18645, 10.31075, 4.1243], [4.1243, 8.2486, 8.2486], [4.1243, 10.31075, 10.31075], [6.18645, 8.2486, 10.31075], [6.18645, 10.31075, 8.2486], [8.2486, 0.0, 0.0], [8.2486, 2.06215, 2.06215], [10.31075, 0.0, 2.06215], [10.31075, 2.06215, 0.0], [8.2486, 0.0, 4.1243], [8.2486, 2.06215, 6.18645], [10.31075, 0.0, 6.18645], [10.31075, 2.06215, 4.1243], [8.2486, 0.0, 8.2486], [8.2486, 2.06215, 10.31075], [10.31075, 0.0, 10.31075], [10.31075, 2.06215, 8.2486], [8.2486, 4.1243, 0.0], [8.2486, 6.18645, 2.06215], [10.31075, 4.1243, 2.06215], [10.31075, 6.18645, 0.0], [8.2486, 4.1243, 4.1243], [8.2486, 6.18645, 6.18645], [10.31075, 4.1243, 6.18645], [10.31075, 6.18645, 4.1243], [8.2486, 4.1243, 8.2486], [8.2486, 6.18645, 10.31075], [10.31075, 4.1243, 10.31075], [10.31075, 6.18645, 8.2486], [8.2486, 8.2486, 0.0], [8.2486, 10.31075, 2.06215], [10.31075, 8.2486, 2.06215], [10.31075, 10.31075, 0.0], [8.2486, 8.2486, 4.1243], [8.2486, 10.31075, 6.18645], [10.31075, 8.2486, 6.18645], [10.31075, 10.31075, 4.1243], [8.2486, 8.2486, 8.2486], [8.2486, 10.31075, 10.31075], [10.31075, 8.2486, 10.31075], [10.31075, 10.31075, 8.2486]]}}, {"cell": "grain with one P", "site": "in place of one Au, 4 neighbours at 2.52–2.62 Å and the next at 2.85", "energy_from_the_grain_eV": 0.0, "k_mesh": [3, 3, 3], "energy_eV": -1409252.9709262354, "stress_GPa": [[-0.109, -0.0137, 0.0286], [-0.0137, -0.0618, -0.0035], [0.0286, -0.0035, -0.0653]], "total_site_moment_bohr_magnetons": 0.0, "start_made_by": "relaxation in the learned potential PET-OMat", "start_angstrom": {"symbols": ["P", "Au", "Au", "Au", "Au", "Au", "Au", "Au", "Au", "Au", "Au", "Au", "Au", "Au", "Au", "Au", "Au", "Au", "Au", "Au", "Au", "Au", "Au", "Au", "Au", "Au", "Au", "Au", "Au", "Au", "Au", "Au", "Au", "Au", "Au", "Au", "Au", "Au", "Au", "Au", "Au", "Au", "Au", "Au", "Au", "Au", "Au", "Au", "Au", "Au", "Au", "Au", "Au", "Au", "Au", "Au", "Au", "Au", "Au", "Au", "Au", "Au", "Au", "Au", "Au", "Au", "Au", "Au", "Au", "Au", "Au", "Au", "Au", "Au", "Au", "Au", "Au", "Au", "Au", "Au", "Au", "Au", "Au", "Au", "Au", "Au", "Au", "Au", "Au", "Au", "Au", "Au", "Au", "Au", "Au", "Au", "Au", "Au", "Au", "Au", "Au", "Au", "Au", "Au", "Au", "Au", "Au", "Au"], "cell": [[12.3729, 0.0, 0.0], [0.0, 12.3729, 0.0], [0.0, 0.0, 12.3729]], "positions": [[0.667814, 0.06101, -0.111535], [-0.037776, 2.064279, 2.062292], [2.052651, 0.005454, 2.063093], [2.123754, 2.106336, 0.01073], [-0.02055, 0.003554, 4.121481], [-0.016484, 2.058531, 6.195785], [2.039789, 0.002411, 6.186143], [2.042347, 2.068704, 4.124512], [-0.008944, 3.7e-05, 8.261966], [-0.026537, 2.028926, 10.349705], [2.147596, -0.003229, 10.256059], [2.054753, 2.072426, 8.24475], [-0.012141, 4.118453, 0.009499], [-0.018903, 6.189891, 2.068748], [2.045198, 4.137619, 2.07879], [2.039033, 6.191654, 0.006524], [-0.009099, 4.128504, 4.140566], [-0.005952, 6.180509, 6.209106], [2.0516, 4.125647, 6.193358], [2.049761, 6.190655, 4.13445], [-0.005131, 4.109859, 8.274153], [-0.015107, 6.186392, 10.326674], [2.052802, 4.129154, 10.31054], [2.052038, 6.186704, 8.257598], [-0.017031, 8.262226, 0.006469], [-0.040386, 10.310523, 2.069474], [2.040322, 8.252649, 2.072469], [2.076945, 10.302835, 0.003236], [-0.009832, 8.24203, 4.14279], [-0.01814, 10.31483, 6.193173], [2.051054, 8.24844, 6.190073], [2.039486, 10.312544, 4.123958], [-0.007201, 8.249639, 8.261801], [-0.032204, 10.328161, 10.326376], [2.047124, 8.252615, 10.310916], [2.051381, 10.300566, 8.23881], [4.206544, 0.002846, 0.004183], [4.144801, 2.076477, 2.08468], [6.192907, 0.001009, 2.083719], [6.197232, 2.080406, 0.01031], [4.090768, 0.002477, 4.117928], [4.115498, 2.07091, 6.179748], [6.152903, 0.001368, 6.182449], [6.187781, 2.070549, 4.136302], [4.122198, 0.000616, 8.230992], [4.165775, 2.08699, 10.295735], [6.198757, 1.8e-05, 10.301417], [6.195065, 2.072061, 8.238755], [4.112142, 4.139902, 0.008895], [4.110987, 6.195778, 2.075917], [6.188317, 4.139396, 2.077381], [6.149902, 6.194065, 0.009285], [4.114949, 4.132592, 4.132111], [4.115554, 6.188559, 6.192105], [6.184308, 4.131588, 6.191541], [6.182024, 6.190319, 4.136185], [4.119858, 4.131674, 8.247773], [4.11505, 6.194352, 10.311245], [6.193787, 4.141221, 10.310801], [6.184579, 6.188548, 8.249745], [4.096784, 8.254535, 0.008125], [4.131232, 10.308352, 2.074974], [6.183645, 8.245697, 2.075997], [6.193325, 10.297106, 0.01006], [4.112434, 8.250606, 4.129421], [4.113989, 10.306071, 6.178279], [6.182906, 8.245396, 6.189868], [6.184984, 10.307739, 4.133755], [4.117702, 8.246528, 8.246222], [4.156777, 10.290524, 10.299258], [6.190034, 8.240324, 10.31089], [6.1927, 10.303872, 8.238855], [8.254264, -0.001778, 0.012535], [8.249936, 2.063584, 2.072607], [10.317658, -0.000776, 2.050009], [10.304873, 2.042719, 0.016808], [8.226177, 0.001376, 4.142447], [8.249163, 2.065979, 6.193585], [10.293219, 0.001916, 6.196981], [10.297869, 2.058334, 4.130261], [8.226557, 0.001028, 8.243864], [8.249104, 2.061987, 10.322011], [10.302819, -0.004939, 10.341518], [10.304853, 2.051631, 8.269516], [8.224651, 4.139565, 0.009834], [8.246104, 6.189931, 2.07414], [10.298993, 4.125575, 2.066756], [10.293173, 6.187327, 0.008676], [8.250415, 4.129906, 4.137036], [8.252886, 6.186353, 6.197999], [10.312452, 4.120529, 6.2029], [10.310093, 6.186189, 4.137046], [8.254876, 4.126346, 8.256984], [8.248752, 6.188163, 10.318094], [10.304227, 4.11365, 10.332612], [10.313584, 6.182996, 8.26601], [8.224262, 8.238798, 0.009848], [8.251356, 10.311773, 2.071353], [10.29794, 8.250147, 2.066721], [10.314007, 10.331681, 0.013144], [8.249145, 8.246644, 4.136119], [8.247488, 10.309518, 6.192268], [10.310893, 8.248432, 6.199572], [10.297493, 10.316842, 4.132274], [8.252148, 8.246268, 8.253945], [8.248915, 10.3098, 10.320246], [10.299835, 8.254678, 10.327949], [10.301391, 10.317653, 8.261128]]}, "relaxed_by_dft_angstrom": {"symbols": ["P", "Au", "Au", "Au", "Au", "Au", "Au", "Au", "Au", "Au", "Au", "Au", "Au", "Au", "Au", "Au", "Au", "Au", "Au", "Au", "Au", "Au", "Au", "Au", "Au", "Au", "Au", "Au", "Au", "Au", "Au", "Au", "Au", "Au", "Au", "Au", "Au", "Au", "Au", "Au", "Au", "Au", "Au", "Au", "Au", "Au", "Au", "Au", "Au", "Au", "Au", "Au", "Au", "Au", "Au", "Au", "Au", "Au", "Au", "Au", "Au", "Au", "Au", "Au", "Au", "Au", "Au", "Au", "Au", "Au", "Au", "Au", "Au", "Au", "Au", "Au", "Au", "Au", "Au", "Au", "Au", "Au", "Au", "Au", "Au", "Au", "Au", "Au", "Au", "Au", "Au", "Au", "Au", "Au", "Au", "Au", "Au", "Au", "Au", "Au", "Au", "Au", "Au", "Au", "Au", "Au", "Au", "Au"], "cell": [[12.3729, 0.0, 0.0], [0.0, 12.3729, 0.0], [0.0, 0.0, 12.3729]], "positions": [[0.575693, 0.049676, -0.090707], [-0.032635, 2.060305, 2.061089], [2.048556, 0.001363, 2.069823], [2.085554, 2.092517, 0.013319], [-0.018219, 0.001118, 4.127457], [-0.005635, 2.06477, 6.192026], [2.05578, 0.001993, 6.191562], [2.052647, 2.066701, 4.128275], [-0.016822, 0.000553, 8.24874], [-0.031353, 2.039247, 10.33972], [2.10114, -0.001967, 10.275445], [2.055219, 2.073302, 8.249404], [-0.016992, 4.128799, 0.009507], [-0.006812, 6.189517, 2.072428], [2.054368, 4.132358, 2.07789], [2.055156, 6.189481, 0.006222], [-0.005905, 4.129127, 4.135974], [-0.011486, 6.18455, 6.201121], [2.05598, 4.128887, 6.192183], [2.056303, 6.189693, 4.13294], [-0.00583, 4.118735, 8.264059], [-0.005085, 6.189063, 10.318477], [2.054374, 4.128504, 10.311422], [2.055804, 6.18894, 8.253637], [-0.017733, 8.254105, 0.008634], [-0.033479, 10.312923, 2.068172], [2.051699, 8.250864, 2.072406], [2.06033, 10.304967, 0.00984], [-0.006967, 8.242209, 4.139703], [-0.00654, 10.309599, 6.191292], [2.055986, 8.247757, 6.19115], [2.051263, 10.310385, 4.128037], [-0.005668, 8.251401, 8.258695], [-0.031758, 10.330772, 10.328981], [2.053419, 8.252641, 10.313837], [2.055493, 10.301558, 8.246647], [4.186908, 0.001224, 0.008839], [4.136872, 2.07139, 2.080328], [6.190721, 0.00169, 2.083206], [6.191317, 2.077933, 0.008334], [4.10517, 0.002258, 4.122337], [4.124324, 2.067144, 6.188964], [6.169056, 0.001294, 6.189638], [6.189998, 2.068552, 4.137211], [4.11857, 0.001231, 8.250297], [4.144597, 2.077329, 10.306312], [6.191358, 0.001103, 10.303977], [6.191755, 2.070229, 8.244914], [4.113713, 4.126791, 0.00753], [4.123546, 6.191598, 2.070509], [6.189473, 4.134549, 2.075014], [6.168617, 6.190065, 0.007528], [4.120074, 4.130011, 4.134152], [4.116076, 6.188642, 6.192984], [6.181956, 4.12867, 6.192404], [6.180013, 6.189758, 4.132459], [4.121576, 4.131015, 8.251055], [4.124392, 6.190396, 10.314736], [6.191995, 4.136116, 10.312412], [6.182716, 6.188672, 8.253087], [4.107398, 8.257054, 0.006081], [4.12991, 10.307927, 2.074841], [6.187328, 8.24636, 2.072614], [6.19118, 10.298833, 0.007611], [4.117987, 8.249297, 4.131746], [4.123832, 10.309955, 6.187614], [6.180781, 8.248714, 6.191365], [6.18739, 10.308853, 4.134287], [4.121243, 8.24609, 8.250858], [4.141979, 10.298915, 10.308095], [6.191786, 8.242304, 10.312815], [6.19121, 10.305492, 8.245115], [8.244523, 0.000501, 0.01055], [8.248925, 2.065029, 2.072173], [10.312129, 0.000258, 2.048214], [10.299744, 2.045777, 0.011891], [8.234927, 0.001542, 4.14296], [8.253043, 2.067492, 6.192018], [10.300489, 0.001295, 6.191944], [10.304864, 2.060173, 4.126401], [8.232794, 0.001193, 8.241266], [8.24637, 2.066039, 10.316526], [10.294484, -0.000397, 10.334913], [10.30566, 2.058394, 8.261386], [8.233757, 4.139806, 0.007844], [8.249707, 6.189555, 2.073421], [10.303586, 4.124731, 2.06737], [10.301362, 6.189104, 0.007561], [8.247934, 4.12795, 4.133584], [8.245055, 6.187893, 6.194323], [10.307428, 4.124406, 6.195885], [10.304683, 6.187257, 4.133507], [8.249743, 4.127937, 8.254132], [8.254782, 6.188703, 10.314711], [10.306686, 4.11869, 10.324081], [10.308439, 6.18704, 8.258995], [8.234787, 8.237841, 0.007402], [8.249959, 10.311474, 2.070828], [10.30292, 8.252144, 2.067608], [10.307898, 10.333141, 0.011144], [8.246374, 8.24907, 4.132627], [8.250842, 10.30813, 6.191194], [10.305665, 8.249413, 6.195792], [10.303148, 10.314434, 4.128333], [8.24943, 8.247917, 8.254094], [8.247861, 10.309662, 10.317024], [10.306586, 8.257472, 10.323217], [10.304556, 10.315905, 8.25864]]}}, {"cell": "close-packed stack, pure, with no fault", "dft_version": "0.2.0", "k_mesh": [15, 15, 5], "energy_eV": -315924.10330173257, "stress_GPa": [[-0.015, 0.0, -0.0], [0.0, -0.015, -0.0], [-0.0, -0.0, -0.097]], "total_site_moment_bohr_magnetons": 0.0, "start_made_by": "the ideal lattice", "start_angstrom": {"symbols": ["Au", "Au", "Au", "Au", "Au", "Au", "Au", "Au", "Au", "Au", "Au", "Au", "Au", "Au", "Au", "Au", "Au", "Au", "Au", "Au", "Au", "Au", "Au", "Au"], "cell": [[5.832217, -0.0, -0.0], [2.916108, 5.050848, -0.0], [0.0, -0.0, 14.285955]], "positions": [[0.0, 0.0, 0.0], [1.458054, 2.525424, -0.0], [2.916108, -0.0, -0.0], [4.374163, 2.525424, -0.0], [1.458054, 0.841808, 2.380993], [2.916108, 3.367232, 2.380993], [4.374163, 0.841808, 2.380993], [5.832217, 3.367232, 2.380993], [2.916108, 1.683616, 4.761985], [4.374163, 4.20904, 4.761985], [5.832217, 1.683616, 4.761985], [7.290271, 4.20904, 4.761985], [4.374163, 2.525424, 7.142978], [2.916108, -0.0, 7.142978], [1.458054, 2.525424, 7.142978], [-0.0, -0.0, 7.142978], [5.832217, 3.367232, 9.52397], [4.374163, 0.841808, 9.52397], [2.916108, 3.367232, 9.52397], [1.458054, 0.841808, 9.52397], [7.290271, 4.20904, 11.904963], [5.832217, 1.683616, 11.904963], [4.374163, 4.20904, 11.904963], [2.916108, 1.683616, 11.904963]]}, "relaxed_by_dft_angstrom": {"symbols": ["Au", "Au", "Au", "Au", "Au", "Au", "Au", "Au", "Au", "Au", "Au", "Au", "Au", "Au", "Au", "Au", "Au", "Au", "Au", "Au", "Au", "Au", "Au", "Au"], "cell": [[5.832217, 0.0, 0.0], [2.916108, 5.050848, 0.0], [0.0, 0.0, 14.285955]], "positions": [[0.0, 0.0, 0.0], [1.458054, 2.525424, 0.0], [2.916109, 0.0, 0.0], [4.374163, 2.525424, 0.0], [1.458054, 0.841808, 2.380993], [2.916108, 3.367232, 2.380993], [4.374163, 0.841808, 2.380993], [5.832217, 3.367232, 2.380993], [2.916108, 1.683616, 4.761985], [4.374162, 4.20904, 4.761985], [5.832217, 1.683616, 4.761985], [7.290271, 4.20904, 4.761985], [4.374163, 2.525424, 7.142978], [2.916109, 0.0, 7.142978], [1.458054, 2.525424, 7.142978], [0.0, 0.0, 7.142978], [5.832217, 3.367232, 9.52397], [4.374163, 0.841808, 9.52397], [2.916108, 3.367232, 9.52397], [1.458054, 0.841808, 9.52397], [7.290271, 4.20904, 11.904963], [5.832217, 1.683616, 11.904963], [4.374162, 4.20904, 11.904963], [2.916108, 1.683616, 11.904963]]}}, {"cell": "close-packed stack, pure, with a fault", "dft_version": "0.2.0", "k_mesh": [15, 15, 5], "energy_eV": -315924.04367956345, "stress_GPa": [[0.1428, 0.0055, 0.0061], [0.0055, 0.1492, -0.0035], [0.0061, -0.0035, -0.6227]], "total_site_moment_bohr_magnetons": 0.0, "start_made_by": "the ideal lattice", "start_angstrom": {"symbols": ["Au", "Au", "Au", "Au", "Au", "Au", "Au", "Au", "Au", "Au", "Au", "Au", "Au", "Au", "Au", "Au", "Au", "Au", "Au", "Au", "Au", "Au", "Au", "Au"], "cell": [[5.832217, -0.0, -0.0], [2.916108, 5.050848, -0.0], [-1.458054, 0.841808, 14.285955]], "positions": [[0.0, 0.0, 0.0], [1.458054, 2.525424, -0.0], [2.916108, -0.0, -0.0], [4.374163, 2.525424, -0.0], [1.458054, 0.841808, 2.380993], [2.916108, 3.367232, 2.380993], [4.374163, 0.841808, 2.380993], [5.832217, 3.367232, 2.380993], [2.916108, 1.683616, 4.761985], [4.374163, 4.20904, 4.761985], [5.832217, 1.683616, 4.761985], [7.290271, 4.20904, 4.761985], [4.374163, 2.525424, 7.142978], [5.832217, 5.050848, 7.142978], [1.458054, 2.525424, 7.142978], [2.916108, 5.050848, 7.142978], [5.832217, 3.367232, 9.52397], [4.374163, 0.841808, 9.52397], [2.916108, 3.367232, 9.52397], [1.458054, 0.841808, 9.52397], [1.458054, 4.20904, 11.904963], [0.0, 1.683616, 11.904963], [4.374163, 4.20904, 11.904963], [2.916108, 1.683616, 11.904963]]}, "relaxed_by_dft_angstrom": {"symbols": ["Au", "Au", "Au", "Au", "Au", "Au", "Au", "Au", "Au", "Au", "Au", "Au", "Au", "Au", "Au", "Au", "Au", "Au", "Au", "Au", "Au", "Au", "Au", "Au"], "cell": [[5.832217, 0.0, 0.0], [2.916108, 5.050848, 0.0], [-1.458054, 0.841808, 14.285955]], "positions": [[-7.6e-05, 4.4e-05, 0.008715], [1.457978, 2.525468, 0.008715], [2.916033, 4.4e-05, 0.008715], [4.374087, 2.525468, 0.008715], [1.45807, 0.841799, 2.394103], [2.916124, 3.367223, 2.394103], [4.374178, 0.841799, 2.394103], [5.832232, 3.367223, 2.394103], [2.916099, 1.683621, 4.766628], [4.374153, 4.209045, 4.766628], [5.832208, 1.683621, 4.766628], [7.290262, 4.209045, 4.766628], [4.374172, 2.525419, 7.138335], [5.832226, 5.050843, 7.138335], [1.458063, 2.525419, 7.138335], [2.916117, 5.050843, 7.138335], [5.832201, 3.367241, 9.51086], [4.374147, 0.841817, 9.51086], [2.916093, 3.367241, 9.51086], [1.458039, 0.841817, 9.51086], [1.45813, 4.208996, 11.896248], [7.6e-05, 1.683572, 11.896248], [4.374238, 4.208996, 11.896248], [2.916184, 1.683572, 11.896248]]}}, {"cell": "close-packed stack, one P, with no fault", "k_mesh": [11, 11, 4], "energy_eV": -303518.52925912867, "stress_GPa": [[0.0083, -0.0, -0.0], [-0.0, 0.0083, 0.0], [-0.0, 0.0, -1.2075]], "total_site_moment_bohr_magnetons": 0.0, "start_made_by": "relaxation in the learned potential PET-OMat", "start_angstrom": {"symbols": ["P", "Au", "Au", "Au", "Au", "Au", "Au", "Au", "Au", "Au", "Au", "Au", "Au", "Au", "Au", "Au", "Au", "Au", "Au", "Au", "Au", "Au", "Au", "Au"], "cell": [[5.842116, 0.0, 0.0], [2.921058, 5.059421, 0.0], [0.0, 0.0, 14.310204]], "positions": [[-0.007823, 0.013176, -0.575676], [1.237584, 2.126715, 0.08484], [3.381211, 0.034959, 0.08484], [4.120911, 2.937274, 0.08484], [1.492634, 0.785309, 2.47692], [2.831694, 3.387096, 2.47692], [4.415378, 0.926543, 2.47692], [5.834293, 3.386123, 2.376052], [2.913235, 1.699649, 4.861401], [4.372003, 4.220371, 4.806343], [5.842959, 1.702618, 4.806343], [7.287919, 4.23538, 4.806343], [4.379076, 2.552043, 7.171823], [2.918509, 0.003997, 7.171823], [1.442121, 2.542908, 7.171823], [-0.007823, 0.013176, 7.189278], [5.834293, 3.386123, 9.538889], [4.365927, 0.866884, 9.529686], [2.908085, 3.3741, 9.529686], [1.465694, 0.857964, 9.529686], [7.278682, 4.18482, 11.883497], [5.803791, 1.735897, 11.883497], [4.420407, 4.237652, 11.883497], [2.913235, 1.699649, 11.973659]]}, "relaxed_by_dft_angstrom": {"symbols": ["P", "Au", "Au", "Au", "Au", "Au", "Au", "Au", "Au", "Au", "Au", "Au", "Au", "Au", "Au", "Au", "Au", "Au", "Au", "Au", "Au", "Au", "Au", "Au"], "cell": [[5.842116, 0.0, 0.0], [2.921058, 5.059421, 0.0], [0.0, 0.0, 14.310204]], "positions": [[-0.007823, 0.013176, -0.530243], [1.251817, 2.144534, 0.077787], [3.358663, 0.038377, 0.077787], [4.129225, 2.916037, 0.077787], [1.490243, 0.786073, 2.467295], [2.833551, 3.388785, 2.467295], [4.415912, 0.92409, 2.467295], [5.834293, 3.386123, 2.372493], [2.913235, 1.699649, 4.852931], [4.372088, 4.220116, 4.799475], [5.843136, 1.702819, 4.799475], [7.287655, 4.235433, 4.799475], [4.379561, 2.549435, 7.170134], [2.916009, 0.004881, 7.170134], [1.444136, 2.544632, 7.170134], [-0.007823, 0.013176, 7.182025], [5.834293, 3.386123, 9.542539], [4.366384, 0.863575, 9.534157], [2.910723, 3.37615, 9.534157], [1.462599, 0.859223, 9.534157], [7.283886, 4.181128, 11.896059], [5.797992, 1.733236, 11.896059], [4.421002, 4.244004, 11.896059], [2.913235, 1.699649, 11.968465]]}}, {"cell": "close-packed stack, one P in layer 1 from a fault", "k_mesh": [11, 11, 4], "energy_eV": -303518.5224627129, "stress_GPa": [[0.0351, -0.0078, -0.0232], [-0.0078, 0.0395, 0.0062], [-0.0232, 0.0062, -1.2165]], "total_site_moment_bohr_magnetons": 0.0, "start_made_by": "relaxation in the learned potential PET-OMat", "start_angstrom": {"symbols": ["P", "Au", "Au", "Au", "Au", "Au", "Au", "Au", "Au", "Au", "Au", "Au", "Au", "Au", "Au", "Au", "Au", "Au", "Au", "Au", "Au", "Au", "Au", "Au"], "cell": [[5.842116, 0.0, 0.0], [2.921058, 5.059421, 0.0], [-1.460529, 0.843237, 14.310204]], "positions": [[0.001924, -0.028122, 0.571164], [1.223691, 2.089466, -0.079071], [3.40157, -0.017688, -0.081862], [4.142192, 2.912316, -0.0795], [1.507681, 0.804391, 2.434769], [2.891685, 3.308898, 2.435507], [4.369467, 0.856573, 2.438017], [5.842857, 3.34418, 2.303449], [2.92214, 1.658111, 4.780988], [4.396521, 4.183791, 4.776707], [5.84094, 1.671202, 4.77709], [7.293147, 4.174487, 4.777149], [4.382499, 2.502567, 7.135491], [5.847799, 5.035199, 7.13545], [1.461729, 2.498304, 7.145754], [2.920986, 5.030494, 7.117086], [5.830891, 3.347305, 9.489675], [4.387957, 0.816952, 9.487115], [2.931006, 3.362135, 9.486478], [1.468778, 0.802117, 9.487386], [1.390518, 4.192578, 11.832714], [0.042827, 1.599189, 11.833925], [4.385508, 4.191873, 11.942182], [2.961172, 1.727367, 11.828648]]}, "relaxed_by_dft_angstrom": {"symbols": ["P", "Au", "Au", "Au", "Au", "Au", "Au", "Au", "Au", "Au", "Au", "Au", "Au", "Au", "Au", "Au", "Au", "Au", "Au", "Au", "Au", "Au", "Au", "Au"], "cell": [[5.842116, 0.0, 0.0], [2.921058, 5.059421, 0.0], [-1.460529, 0.843237, 14.310204]], "positions": [[-0.008717, -0.020198, 0.533533], [1.228434, 2.125397, -0.06996], [3.371564, -0.026263, -0.073493], [4.173757, 2.900647, -0.075065], [1.513443, 0.79635, 2.417245], [2.887494, 3.307966, 2.414328], [4.376302, 0.860068, 2.435175], [5.843306, 3.344411, 2.329859], [2.924425, 1.659239, 4.776522], [4.394156, 4.182106, 4.772011], [5.850605, 1.668496, 4.772822], [7.29771, 4.175805, 4.772404], [4.384891, 2.501316, 7.135099], [5.84736, 5.034785, 7.134992], [1.46409, 2.50113, 7.149215], [2.921799, 5.032348, 7.121082], [5.830614, 3.345472, 9.493003], [4.386635, 0.816219, 9.494678], [2.928408, 3.362795, 9.491019], [1.466423, 0.804062, 9.491539], [1.383841, 4.186237, 11.846045], [0.040022, 1.593893, 11.849858], [4.38197, 4.187381, 11.929026], [2.956954, 1.724023, 11.835376]]}}, {"cell": "close-packed stack, one P in layer 2 from a fault", "k_mesh": [11, 11, 4], "energy_eV": -303518.4812948772, "stress_GPa": [[0.14, -0.005, -0.0055], [-0.005, 0.1347, 0.0348], [-0.0055, 0.0348, -1.457]], "total_site_moment_bohr_magnetons": 0.0, "start_made_by": "relaxation in the learned potential PET-OMat", "start_angstrom": {"symbols": ["Au", "Au", "Au", "Au", "P", "Au", "Au", "Au", "Au", "Au", "Au", "Au", "Au", "Au", "Au", "Au", "Au", "Au", "Au", "Au", "Au", "Au", "Au", "Au"], "cell": [[5.842116, 0.0, 0.0], [2.921058, 5.059421, 0.0], [-1.460529, 0.843237, 14.310204]], "positions": [[0.032009, -0.049754, -0.07116], [1.376099, 2.547876, -0.071033], [2.953981, 0.083078, -0.064921], [4.374777, 2.545851, 0.010265], [1.452381, 0.853886, 2.961314], [2.669062, 2.991385, 2.318811], [4.836393, 0.839302, 2.319126], [5.620198, 3.790185, 2.320479], [2.961686, 1.68496, 4.821516], [4.339347, 4.191996, 4.821799], [5.821183, 1.745494, 4.822258], [7.294617, 4.227485, 4.732732], [4.37399, 2.542192, 7.168397], [5.843286, 5.068961, 7.173404], [1.449043, 2.552515, 7.170024], [2.90349, 5.0647, 7.170033], [5.832274, 3.387363, 9.528606], [4.375652, 0.86006, 9.528182], [2.91296, 3.382607, 9.51977], [1.450455, 0.855063, 9.512962], [1.457972, 4.223888, 11.88063], [-0.005866, 1.700648, 11.888529], [4.363172, 4.232063, 11.880927], [2.913704, 1.707491, 11.880305]]}, "relaxed_by_dft_angstrom": {"symbols": ["Au", "Au", "Au", "Au", "P", "Au", "Au", "Au", "Au", "Au", "Au", "Au", "Au", "Au", "Au", "Au", "Au", "Au", "Au", "Au", "Au", "Au", "Au", "Au"], "cell": [[5.842116, 0.0, 0.0], [2.921058, 5.059421, 0.0], [-1.460529, 0.843237, 14.310204]], "positions": [[0.036982, -0.053863, -0.0568], [1.369913, 2.551042, -0.061073], [2.958807, 0.091613, -0.047157], [4.376294, 2.547027, 0.013226], [1.439006, 0.856591, 2.929034], [2.668338, 3.010372, 2.326127], [4.80941, 0.830238, 2.327201], [5.633749, 3.770286, 2.325789], [2.96784, 1.677435, 4.803483], [4.338298, 4.189341, 4.803441], [5.826429, 1.746696, 4.815385], [7.295073, 4.226313, 4.747832], [4.377487, 2.542025, 7.163421], [5.841668, 5.06867, 7.168398], [1.456418, 2.548203, 7.161118], [2.908038, 5.064985, 7.161244], [5.835451, 3.385612, 9.528287], [4.375383, 0.861439, 9.528216], [2.913438, 3.384709, 9.516132], [1.449106, 0.855989, 9.5164], [1.45634, 4.22424, 11.882178], [-0.005648, 1.702072, 11.901402], [4.359904, 4.237145, 11.884458], [2.914139, 1.711114, 11.885211]]}}, {"cell": "close-packed stack, one P in layer 3 from a fault", "k_mesh": [11, 11, 4], "energy_eV": -303518.46731234057, "stress_GPa": [[0.132, -0.0027, -0.0258], [-0.0027, 0.1357, -0.0057], [-0.0258, -0.0057, -1.6355]], "total_site_moment_bohr_magnetons": 0.0, "start_made_by": "relaxation in the learned potential PET-OMat", "start_angstrom": {"symbols": ["Au", "Au", "Au", "Au", "Au", "Au", "Au", "Au", "P", "Au", "Au", "Au", "Au", "Au", "Au", "Au", "Au", "Au", "Au", "Au", "Au", "Au", "Au", "Au"], "cell": [[5.842116, 0.0, 0.0], [2.921058, 5.059421, 0.0], [-1.460529, 0.843237, 14.310204]], "positions": [[-0.005175, 0.015534, 0.01021], [1.450838, 2.553824, -0.010375], [2.909871, 0.003949, -0.00018], [4.385074, 2.543376, -0.000928], [1.437182, 0.813275, 2.356483], [2.879718, 3.425236, 2.356805], [4.422661, 0.869558, 2.357062], [5.834767, 3.388905, 2.432896], [2.91074, 1.702404, 4.202151], [4.163266, 3.822282, 4.856918], [6.290696, 1.724828, 4.855287], [7.043948, 4.615529, 4.853343], [4.412823, 2.466175, 7.241335], [5.753041, 5.070903, 7.242301], [1.496289, 2.608751, 7.241726], [2.912523, 5.069846, 7.141573], [5.837739, 3.383578, 9.618772], [4.373353, 0.844525, 9.572548], [2.922574, 3.388843, 9.565268], [1.442526, 0.861658, 9.566737], [1.460792, 4.235722, 11.943953], [-0.008738, 1.694785, 11.944605], [4.365667, 4.229704, 11.92751], [2.909725, 1.696071, 11.946947]]}, "relaxed_by_dft_angstrom": {"symbols": ["Au", "Au", "Au", "Au", "Au", "Au", "Au", "Au", "P", "Au", "Au", "Au", "Au", "Au", "Au", "Au", "Au", "Au", "Au", "Au", "Au", "Au", "Au", "Au"], "cell": [[5.842116, 0.0, 0.0], [2.921058, 5.059421, 0.0], [-1.460529, 0.843237, 14.310204]], "positions": [[-0.00845, 0.017204, 0.013858], [1.447835, 2.548926, -0.003783], [2.91009, 0.004826, 0.005824], [4.378954, 2.550663, 0.005995], [1.436962, 0.807773, 2.376103], [2.868311, 3.424884, 2.377337], [4.420965, 0.874712, 2.365135], [5.833296, 3.386495, 2.428323], [2.922079, 1.689234, 4.236717], [4.181073, 3.825185, 4.852597], [6.269192, 1.725991, 4.853288], [7.050929, 4.590932, 4.850127], [4.416148, 2.468544, 7.23763], [5.756227, 5.077248, 7.233016], [1.499845, 2.613758, 7.228454], [2.916229, 5.072334, 7.13325], [5.83855, 3.385786, 9.609826], [4.374043, 0.844098, 9.565406], [2.924096, 3.390347, 9.555209], [1.443386, 0.864654, 9.554367], [1.457698, 4.235961, 11.939208], [-0.0079, 1.695785, 11.938676], [4.363328, 4.233415, 11.922839], [2.909014, 1.700507, 11.943545]]}}], "run_times": ["r²SCAN equation of state in the DFT code (1 atoms): 14 s on 16 vCPUs (Intel Xeon).", "vibrations with the learned potential PET-OMat (108 atoms): 68 s on 16 vCPUs (Intel Xeon).", "search for sites, and vibrations, with the learned potential PET-OMat (108 atoms): 152 s on 16 vCPUs (AMD EPYC).", "r²SCAN relaxation, 4 runs (24 to 108 atoms): 36 to 232 s each on 16 vCPUs (AMD EPYC, Intel Xeon).", "r²SCAN relaxation, 5 runs (24 to 108 atoms): 57 to 310 s each on 60 vCPUs (AMD EPYC).", "search for states of lower symmetry with the learned potential PET-OMat (24 atoms): 35 s on 16 vCPUs (AMD EPYC)."]}